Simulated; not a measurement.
{"formula": "Ba4Pd2Al3", "space_group": "C2/m", "property": "electric field gradients and quadrupole couplings", "method": {"name": "r²SCAN", "program": "our DFT code", "known_error": "These runs use our DFT code's usual PAW data, as the ground state did."}, "notes": ["The gradients are for atoms at rest. Vzz is the tensor's principal value of largest size. A coupling is the size of eQVzz/h, for the isotope's tabulated quadrupole moment Q (Stone, IAEA, INDC(NDS)-0833, 2021). A site's number counts its element's sites in the structure's order.", "The gradients are those of the magnetic state, whose order, uneven filling of the orbitals or slight distortion can give a site a gradient or an asymmetry that the structure's symmetry forbids. Where it makes a site's atoms differ, the largest is given. An NQR line leaves out the hyperfine field of that order, which would split it."], "caution": "Some of these results are doubtful; see the notes after them.", "structure": {"cell": {"a": 17.742, "b": 4.178, "c": 8.069, "beta": 108.85}, "sites": [["Ba", "4i", 0.2356, 0, 0.1967], ["Ba", "4i", 0.4199, 0, 0.5983], ["Pd", "4i", 0.4219, 0, 0.0458], ["Al", "2a", 0, 0, 0], ["Al", "4i", 0.0929, 0, 0.7865]], "relaxed_in": "r²SCAN", "starting_structure": "a calculated one from the Alexandria database"}, "values": {"sites": {"Ba1": {"Vzz_1e21_V_per_m2": -8.65, "asymmetry": 0.41, "isotope": "137Ba", "quadrupole_coupling_size_MHz": 49.4, "highest_NQR_line_MHz": 25.4}, "Ba2": {"Vzz_1e21_V_per_m2": -9.38, "asymmetry": 0.82, "isotope": "137Ba", "quadrupole_coupling_size_MHz": 53.5, "highest_NQR_line_MHz": 29.6}, "Pd": {"Vzz_1e21_V_per_m2": 6.42, "asymmetry": 0.6, "isotope": "105Pd", "quadrupole_coupling_size_MHz": 103, "highest_NQR_line_MHz": 29.0}, "Al1": {"Vzz_1e21_V_per_m2": 2.88, "asymmetry": 0.22, "Vzz_axis": "at 86° to its shortest bond (to Pd)", "isotope": "27Al", "quadrupole_coupling_size_MHz": 10.2, "highest_NQR_line_MHz": 3.03}, "Al2": {"Vzz_1e21_V_per_m2": 1.33, "asymmetry": 0.26, "Vzz_axis": "at 83° to its shortest bond (to Pd)", "isotope": "27Al", "quadrupole_coupling_size_MHz": 4.7, "highest_NQR_line_MHz": 1.39}}}, "ground_state": {"method": "r²SCAN", "program": "our DFT code", "energy_above_hull_meV_per_atom": null, "magnetic_order": "antiferromagnetic"}, "notes_on_the_results": {"notes": ["The gradient at Pd is what is left of large parts that cancel. In our repeats of gradients over 0.3 × 10²¹ V/m² that passed our other checks, our DFT code's and VASP's sizes differed by over a quarter at 3 of 36 sites of Pd.", "At Ba1, Ba2 and Pd, a coarser mesh of k-points may change the gradient by up to a quarter, or by 0.04 × 10²¹ V/m² where it is small.", "Where the asymmetry is near 1, Vzz's sign and axis say little.", "The remaining notes are on the crystal's structure and ground state.", "Only some starts reach its moments, and DFT often gives such a metal moments that the real one lacks, so this one's may not be real.", "We don't give the energy above the hull, which is in doubt."]}, "run_times": {"this_property": ["Our DFT code, r²SCAN single point with electric field gradients (18 atoms, 400 k-points, spin-polarised): 5.6 min on 16 vCPUs (Intel Xeon).", "Our DFT code, r²SCAN single point with electric field gradients on a coarser k-mesh as a check (18 atoms, 225 k-points, spin-polarised): 2.9 min on 16 vCPUs (Intel Xeon).", "Together these used 2.3 vCPU-hours."]}}